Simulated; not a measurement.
{"material": "amorphous Zr₄₃Ta₃₇Hf₁₃Si₇ oxide", "nominal_atomic_percent": {"Hf": 4.08, "O": 68.6, "Si": 2.2, "Ta": 11.62, "Zr": 13.5}, "how_its_cells_were_made": "The learned potential PET-MAD-S 1.6 cooled 6 melts of about 102 atoms (starting temperature 4200 to 4500 K) at 93 to 99 K/ps, with its pressure corrected to DFT's, to 45% of their starting temperature, and then to 300 K in a few ps. VASP, in r²SCAN+rVV10 without spin, then relaxed each glass's atoms and volume at 0 K. Springs kept the hot anions from pairing. So fast a quench leaves more disorder than a real glass has, and the composition may really crystallise or unmix.", "cell": "Number 6 of 6. One cell's values scatter about the glass's.", "atoms_in_the_cell": {"Hf": 5, "O": 70, "Si": 2, "Ta": 12, "Zr": 13}, "structure": {"method": "A learned potential's quench, last relaxed in r²SCAN+rVV10 by our DFT code.", "cubic_cell_side_angstrom": 11.0, "positions_angstrom": {"Hf": [[2.26, 2.74, 10.91], [5.85, 1.84, 5.21], [6.79, 8.57, 2.27], [2.47, 2.02, 5.32], [2.15, 5.58, 5.8]], "O": [[2.93, 0.24, 1.92], [0.37, 10.73, 2.29], [4.35, 9.82, 10.3], [1.94, 3.65, 6.76], [8.46, 9.71, 1.78], [6.32, 1.62, 3.1], [3.47, 7.21, 10.39], [6.88, 8.7, 0.16], [9.15, 0.17, 6.35], [9.33, 7.59, 6.82], [2.94, 4.29, 9.7], [1.6, 7.47, 6.11], [2.28, 10.99, 5.01], [0.85, 6.06, 10.54], [8.12, 6.72, 9.55], [5.98, 0.53, 9.14], [4.98, 7.73, 1.45], [7.48, 8.93, 4.17], [2.16, 8.83, 2.61], [6.8, 4.09, 0.69], [4.18, 5.18, 5.58], [1.83, 8.05, 8.66], [9.01, 1.3, 8.98], [3.15, 9.99, 7.44], [5.26, 9.93, 2.94], [6.02, 3.89, 5.97], [9.74, 1.99, 3.09], [9.05, 4.68, 2.7], [8.95, 4.5, 8.34], [5.92, 6.06, 10.61], [0.83, 10.99, 8.79], [1.13, 4.1, 1.03], [10.39, 8.38, 9.21], [1.64, 9.69, 0.21], [7.93, 2.51, 4.75], [9.72, 2.86, 6.52], [6.37, 7.13, 6.28], [0.63, 5.88, 7.96], [2.51, 6.14, 3.86], [4.06, 1.71, 4.03], [9.77, 7.53, 4.21], [9.77, 7.33, 0.85], [7.29, 6.65, 2.0], [2.14, 3.6, 4.09], [3.37, 1.15, 9.97], [8.21, 5.23, 5.29], [6.19, 4.48, 3.15], [0.67, 1.57, 0.35], [0.48, 1.68, 5.23], [9.16, 4.43, 10.88], [4.13, 2.3, 6.55], [5.63, 8.02, 8.62], [8.39, 1.56, 1.14], [7.39, 9.45, 6.63], [5.53, 7.3, 3.81], [9.94, 10.66, 0.01], [3.28, 3.07, 1.59], [3.23, 5.8, 7.67], [3.72, 8.59, 4.99], [5.34, 0.88, 0.71], [0.24, 9.4, 6.43], [6.99, 1.85, 7.01], [0.04, 5.1, 5.53], [6.35, 4.3, 8.49], [8.08, 9.44, 9.0], [0.38, 5.55, 2.85], [9.42, 10.75, 3.95], [0.51, 2.78, 9.15], [3.87, 5.61, 1.93], [5.62, 10.95, 5.55]], "Si": [[4.83, 0.43, 10.23], [1.75, 10.14, 1.75]], "Ta": [[2.28, 6.12, 9.41], [7.63, 4.94, 9.9], [10.71, 1.05, 9.79], [9.67, 1.48, 5.02], [4.7, 0.68, 2.49], [9.87, 5.7, 4.19], [2.25, 9.43, 5.96], [2.28, 4.54, 2.51], [0.09, 7.79, 7.62], [9.57, 0.27, 1.96], [5.24, 7.97, 10.41], [5.84, 5.56, 1.56]], "Zr": [[6.12, 5.65, 4.9], [7.64, 0.21, 8.01], [3.6, 7.6, 3.06], [7.52, 7.8, 7.89], [10.45, 5.5, 0.96], [4.42, 4.11, 7.4], [7.88, 2.97, 2.48], [0.01, 3.93, 7.62], [9.14, 9.27, 5.35], [7.87, 3.66, 6.83], [2.37, 9.83, 9.42], [5.79, 9.0, 5.3], [9.03, 8.79, 10.76]]}}, "density": {"method": "The volume that VASP's r²SCAN+rVV10 gave after the learned potential's quench.", "known_error": "It was 4% from the measured density (root mean square) in 45 oxide glasses and dense films.", "g_per_cm3": 6.77}, "thermal_conductivity": {"method": "Calculated by the harmonic theory of Allen and Feldman, in r²SCAN+rVV10 without spin, by our plane-wave PAW DFT code. That relaxed the cell's atoms again at its volume, to 0.003 eV/Å, and found its force constants by perturbation theory, at 500 eV and Γ. They were interpolated to 4×4×4 wavevectors, with the long-ranged forces of the Born charges. A mode's diffusivity sums its couplings to the others by the heat flux, and we gave that sum's delta function a Gaussian's standard deviation of 1.1 meV, which is four spacings of the lower half of the modes. The modes have Bose–Einstein statistics, and the structure is frozen at every temperature. Anharmonicity, the long free paths of sound waves, any electrons' heat and a film's interfaces are left out.", "known_error": "It usually reads low, and it failed its check on films. For about 55 bulk oxide glasses at room temperature, it gave a median 0.8 of the measured value, and 0.65 to 1.1 for eight in ten. About a quarter of those were measured as diffusivities, which we multiplied by our own heat capacities. For 19 oxide and nitride films the median was 0.8 too, but that range was 0.5 to 1.6, and it predicted the changes between one laboratory's films no better than assuming none. In–Zn and In–Ga–Zn oxides read 0.45 to 0.75, and no oxide of Hf or Zr could be checked. Other temperatures are nearly unchecked, and the cold values can be much lower still, as Si₃N₄'s was at 100 K.", "at_300_k_w_per_m_k": 0.831, "along_x_y_and_z_at_300_k_w_per_m_k": [0.887, 0.783, 0.824], "by_temperature_w_per_m_k": {"100 K": 0.411, "150 K": 0.569, "200 K": 0.685, "250 K": 0.77, "300 K": 0.831, "400 K": 0.91, "500 K": 0.955, "600 K": 0.983}}, "dielectric_response": {"method": "Perturbation theory in r²SCAN+rVV10 by our DFT code, on a shifted 2×2×2 mesh, with the ions' part from the harmonic modes at Γ. One soft mode can dominate that part in a cell.", "known_error": "These weren't themselves checked against measurements. In 356 oxide cells both constants were a median 2% above those of a method in VASP, whose static constant erred by about 25% against measured oxides. That one was 1.6 to 1.8 times too high for five of nine films with much La or Zr, and only 0.4 to 0.6 of the four highest measured constants, those of Nb₂O₅, SrTa₂O₆, LaLuO₃ and a bismuth borate.", "electronic_dielectric_constant": 4.3, "static_dielectric_constant": 20.2, "mean_born_charges_e": {"Hf": 5.25, "O": -2.46, "Si": 4.16, "Ta": 5.77, "Zr": 5.28}}, "run_times": ["r²SCAN+rVV10 relaxation, perturbation theory with a field and Allen–Feldman sums in our DFT code (102 atoms): 701 s on 16 vCPUs (AMD EPYC)."]}